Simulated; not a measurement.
{"formula": "PbBr2", "space_group": "Pnma", "property": "the band gap in LAK, TASK, mTASK or HLE17, semilocal stand-ins for a hybrid", "method": {"name": "a meta-GGA made for gaps, starting from the crystal as relaxed in r²SCAN+rVV10", "program": "VASP 6.6.1", "settings": {"functional": "LAK"}, "run_in": "LAK", "in_general": "Each meta-GGA is self-consistent on the ground state's structure and magnetic order, without spin–orbit coupling. In our tests against measured gaps, mean errors for s–p semiconductors and wide-gap insulators were: TASK +0.1 and −0.5 eV, mTASK +0.4 and +0.5, LAK −0.2 and −2.4, HLE17 −0.3 and −1.7, and r²SCAN −0.6 and −2.5. All were low for oxides with empty d shells, and TASK averaged −0.7 in oxides and fluorides. VASP gives the levels, and our own scripts find the band edges. Any check in GPAW calls Libxc through a wrapper of our own for LAK and HLE17, and makes some of its PAW files afresh."}, "structure": {"cell": {"a": 8.004, "b": 4.725, "c": 9.581}, "sites": [["Pb", "4c", 0.2344, 0.25, 0.0895], ["Br", "4c", 0.0172, 0.25, 0.8384], ["Br", "4c", 0.1419, 0.25, 0.4206]], "relaxed_in": "r²SCAN+rVV10", "starting_structure": "a measured one from the Crystallography Open Database"}, "values": {"band_gap_in_LAK_in_eV": 3.81, "excess_of_the_least_direct_gap_over_the_band_gap_in_LAK_in_eV": 0.12}, "notes_on_the_results": {"notes": ["Band gap in LAK, by VASP, on the structure that r²SCAN+rVV10 gave: 3.81 eV, indirect, from a point near k = (0.39, 0.45, 0.03) to a point near k = (0.36, 0, 0.41). The least direct gap is 3.93 eV, at a point near k = (0.36, 0, 0.37). Here k is in the reciprocal axes of the conventional cell.", "Band gap in r²SCAN+rVV10 itself, by our DFT code in the ground state: 3.54 eV, indirect, from a point near k = (0.39, 0.45, 0.03) to a point near k = (0.37, 0, 0.41)."]}, "run_times": {"this_calculation": ["VASP, LAK ground state and band-edge search (12 atoms, 45 k-points): 11 min on 16 vCPUs (Intel Xeon)."]}}